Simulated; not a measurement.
{"formula": "NaLiGa2Cl8", "space_group": "I-4m2", "property": "spin–orbit splittings at the band edges", "method": {"name": "r²SCAN with spin–orbit coupling", "program": "dft", "known_error": "In our tests on 11 semiconductors with no atom heavier than tellurium, r²SCAN's split-off energies were typically 5% under the measured ones (in Carrier and Wei, arXiv:cond-mat/0403409), while its gaps are usually too narrow, and its spin splittings have had only one test against measurement (Sakano et al., arXiv:1205.3005)."}, "notes": ["The bands, and so the gap, were made self-consistent with spin–orbit coupling, with no atom moved.", "Coordinates of k are in the reciprocal axes of the conventional cell.", "The remaining notes are on the crystal's structure and ground state.", "The gap of a halide in r²SCAN+rVV10 is typically 25 to 35% too narrow, by our tests."], "caution": "The crystal's structure or ground state is in some doubt; see the notes after the results.", "structure": {"cell": {"a": 8.838, "c": 7.773}, "sites": [["Na", "2a", 0, 0, 0], ["Li", "2c", 0, 0.5, 0.25], ["Ga", "2b", 0, 0, 0.5], ["Ga", "2d", 0, 0.5, 0.75], ["Cl", "8i", 0.1947, 0, 0.6729], ["Cl", "8i", 0.3093, 0, 0.0732]], "relaxed_in": "r²SCAN+rVV10", "starting_structure": "a calculated one from the Alexandria database"}, "values": {"r²SCAN_gap_without_the_coupling_eV": 4.84, "r²SCAN_gap_with_the_coupling_eV": 4.83, "valence_top_at": "zone-boundary point k = (0.5, 0, 0.5)", "conduction_bottom_at": "Γ", "valence_spin_splitting_meV": 0, "valence_spin_splitting_coefficient_α_eV_Å": "under 0.05", "conduction_spin_splitting_meV": 0, "conduction_spin_splitting_coefficient_α_eV_Å": "under 0.05"}, "ground_state": {"method": "r²SCAN+rVV10", "program": "dft", "energy_above_hull_meV_per_atom": 60, "magnetic_order": "none"}, "notes_on_the_results": {"notes": ["Without the coupling, neither edge is a threefold level that lies clear of the other bands, so no split-off energy is given.", "Spins at the valence edge: the band's two branches lie within 1 meV of each other. Near the zone-boundary point k = (0.5, 0, 0.5) they have no splitting that is linear in k, or one with a coefficient under 0.05 eV Å.", "Spins at the conduction edge: the band's two branches lie within 1 meV of each other. Near Γ they have no splitting that is linear in k, or one with a coefficient under 0.05 eV Å.", "The remaining notes are on the crystal's structure and ground state.", "The crystal's relaxation moved far from the starting structure.", "The crystal's strongest bonds, judged by their lengths, formed chains before its relaxation, and now form a three-dimensional network."]}, "run_times": {"this_property": ["r²SCAN single point, 2 runs (12 atoms): 8 s (3×3×3 k-mesh) and 17 s (5×5×5 k-mesh) on 4 vCPUs (Intel Xeon).", "r²SCAN single point with band energies, 2 runs (12 atoms, 3×3×3 k-mesh): 15 s (bands at 25 k-points) and 16 s (bands at 37 k-points) on 4 vCPUs (Intel Xeon).", "r²SCAN+SOC single point with band energies (12 atoms, 3×3×3 k-mesh, with a search for the band edges over many further k-points): 20 s on 16 vCPUs (Intel Xeon).", "Together these used 9.1 vCPU-minutes."]}}